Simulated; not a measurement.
{"material": "amorphous Al₀.₉Y₀.₁O₀.₉₁N₀.₃₉ on GaN", "family": "amorphous insulators on GaN and silicon carbide", "design": {"channel": "GaN", "host": "Al", "guest": "Y", "share": 0.1, "nitrogen": 0.3}, "what": "one periodic stack of amorphous Al₀.₉Y₀.₁O₀.₉₁N₀.₃₉ and GaN(0001), with two interfaces", "formula": "Al54Ga120Y6H18N146O60", "method": "Quenched from the melt with the learned potential PET-MAD, and partly relaxed in r²SCAN with the channel's inner planes held. The barriers use this stack's line-up, HSE06 edges for the channel, and dielectric-dependent PBE0 edges for the vibrating glass. The channel is two mirrored halves, whose backs are capped with hydrogen and face each other across a gap.", "check_against_measurements": {"summary": "Barriers for holes were compared with 18 photoemission values from three groups, mostly of simple oxides on GaN. A change of insulator within one group's values was 0.63 eV off, against 1.03 eV for predicting no change, but among the metal oxides alone it was hardly better than predicting no change. Barriers for electrons failed the same check (1.6 eV off, no better than no change), and oxynitrides, the interface's own dipole and the other properties are unchecked.", "properties": {"barrier for holes": {"bar": "missed, with an error in a change of 0.63 eV, where 0.5 was allowed and predicting no change gives 1.03", "least_change_taken_as_resolved": "0.65 eV"}}, "failed": {"barrier for electrons": "an error in a change of 1.63 eV, against a bar of 0.50 and 1.60 for predicting no change"}}, "known_limit": "Against 12 measured cases on GaN and SiC, ten of this method's conduction edges were within about 0.8 eV, as often high as low. MgO's was about 3 eV too low, and that of an oxide of Al and Ti 1.5 eV too high. So a change in the barrier for electrons between insulators was no better than predicting none.", "caveats": ["By our own rule, a cell is partly crystallised if its cations' strongest Bragg peak is over half a perfect crystal's. Glassy ones have 0.15 to 0.4 of it, and some lie between.", "The hybrid's gaps of these glasses can miss those of real films by about 2 eV either way. Silica's is 9.9 eV against a measured 8.9 (Afanas'ev and Stesmans, 2000), and MgO's barriers on GaN are 2.3 eV for holes and 0.1 for electrons, against a measured 1.2 and 2.8 (Supardan and colleagues, 2019)."], "against_photoemission": "This very pair wasn't compared. In the check's Al₂O₃ on GaN, the insulator's conduction edge over the channel's valence edge is 0.13 eV above the median of 3 series of measurements (whose values span 0.8 eV), and the barrier for holes is within 0.1 eV of the median of 2 series of measurements (whose values span 0.8 eV). Nitrogen moves the valence edge, and this design may miss by another amount.", "quench_ps": 13.8, "partly_crystallised": false, "strongest_bragg_peak_of_the_cations": 0.229, "barriers_ev": {"electrons": 2.262, "holes": -0.166}, "r2scan_gap_at_one_k_point_ev": 0.741, "largest_force_left_ev_angstrom": 0.055, "structure_from_learned_potential": {"lattice_angstrom": [[9.567, 5.524, 0.0], [-9.567, 5.524, 0.0], [0.0, 0.0, 48.058]], "sites_fractional": [["Ga", 0.005, 0.5053, 0.5851], ["Ga", 0.1693, 0.8347, 0.5834], ["Ga", 0.0063, 0.0127, 0.5844], ["Ga", 0.1764, 0.3386, 0.5849], ["Ga", 0.3397, 0.6706, 0.5819], ["Ga", 0.3352, 0.1649, 0.5816], ["Ga", 0.5027, 0.4985, 0.584], ["Ga", 0.6716, 0.8386, 0.581], ["Ga", 0.5056, 0.0092, 0.5823], ["Ga", 0.6767, 0.3471, 0.5847], ["Ga", 0.8385, 0.6792, 0.5832], ["Ga", 0.8405, 0.1778, 0.5852], ["N", 0.1716, 0.6688, 0.5709], ["N", 0.3356, 0.9988, 0.5697], ["N", 0.1722, 0.1728, 0.5695], ["N", 0.3395, 0.5046, 0.5702], ["N", 0.5037, 0.8396, 0.57], ["N", 0.5055, 0.3338, 0.5703], ["N", 0.6668, 0.6684, 0.5699], ["N", 0.8363, 0.0095, 0.5703], ["N", 0.6741, 0.178, 0.5717], ["N", 0.8424, 0.5122, 0.5707], ["N", 0.0056, 0.8432, 0.5707], ["N", 0.0086, 0.3409, 0.5712], ["Ga", 0.1666, 0.6663, 0.5298], ["Ga", 0.3333, 0.9995, 0.5292], ["Ga", 0.1667, 0.1674, 0.5295], ["Ga", 0.3337, 0.4996, 0.5296], ["Ga", 0.5003, 0.834, 0.5292], ["Ga", 0.5012, 0.3336, 0.5297], ["Ga", 0.6663, 0.6661, 0.5294], ["Ga", 0.8346, 0.0022, 0.5297], ["Ga", 0.6687, 0.169, 0.5301], ["Ga", 0.8348, 0.5017, 0.53], ["Ga", 0.0005, 0.8349, 0.5299], ["Ga", 0.0016, 0.3345, 0.5304], ["N", 0.0, 0.5, 0.5165], ["N", 0.1667, 0.8333, 0.5165], ["N", 0.0, 0.0, 0.5165], ["N", 0.1667, 0.3333, 0.5165], ["N", 0.3333, 0.6667, 0.5165], ["N", 0.3333, 0.1667, 0.5165], ["N", 0.5, 0.5, 0.5165], ["N", 0.6667, 0.8333, 0.5165], ["N", 0.5, 0.0, 0.5165], ["N", 0.6667, 0.3333, 0.5165], ["N", 0.8333, 0.6667, 0.5165], ["N", 0.8333, 0.1667, 0.5165], ["Ga", 0.0, 0.5, 0.4757], ["Ga", 0.1667, 0.8333, 0.4757], ["Ga", 0.0, 0.0, 0.4757], ["Ga", 0.1667, 0.3333, 0.4757], ["Ga", 0.3333, 0.6667, 0.4757], ["Ga", 0.3333, 0.1667, 0.4757], ["Ga", 0.5, 0.5, 0.4757], ["Ga", 0.6667, 0.8333, 0.4757], ["Ga", 0.5, 0.0, 0.4757], ["Ga", 0.6667, 0.3333, 0.4757], ["Ga", 0.8333, 0.6667, 0.4757], ["Ga", 0.8333, 0.1667, 0.4757], ["N", 0.1667, 0.6667, 0.4624], ["N", 0.3333, 1.0, 0.4624], ["N", 0.1667, 0.1667, 0.4624], ["N", 0.3333, 0.5, 0.4624], ["N", 0.5, 0.8333, 0.4624], ["N", 0.5, 0.3333, 0.4624], ["N", 0.6667, 0.6667, 0.4624], ["N", 0.8333, 1.0, 0.4624], ["N", 0.6667, 0.1667, 0.4624], ["N", 0.8333, 0.5, 0.4624], ["N", 0.0, 0.8333, 0.4624], ["N", 1.0, 0.3333, 0.4624], ["Ga", 0.1667, 0.6667, 0.4217], ["Ga", 0.3333, 1.0, 0.4217], ["Ga", 0.1667, 0.1667, 0.4217], ["Ga", 0.3333, 0.5, 0.4217], ["Ga", 0.5, 0.8333, 0.4217], ["Ga", 0.5, 0.3333, 0.4217], ["Ga", 0.6667, 0.6667, 0.4217], ["Ga", 0.8333, 1.0, 0.4217], ["Ga", 0.6667, 0.1667, 0.4217], ["Ga", 0.8333, 0.5, 0.4217], ["Ga", 0.0, 0.8333, 0.4217], ["Ga", 1.0, 0.3333, 0.4217], ["N", 0.0, 0.5, 0.4084], ["N", 0.1667, 0.8333, 0.4084], ["N", 0.0, 0.0, 0.4084], ["N", 0.1667, 0.3333, 0.4084], ["N", 0.3333, 0.6667, 0.4084], ["N", 0.3333, 0.1667, 0.4084], ["N", 0.5, 0.5, 0.4084], ["N", 0.6667, 0.8333, 0.4084], ["N", 0.5, 0.0, 0.4084], ["N", 0.6667, 0.3333, 0.4084], ["N", 0.8333, 0.6667, 0.4084], ["N", 0.8333, 0.1667, 0.4084], ["Ga", 0.0, 0.5, 0.3677], ["Ga", 0.1667, 0.8333, 0.3677], ["Ga", 0.0, 0.0, 0.3677], ["Ga", 0.1667, 0.3333, 0.3677], ["Ga", 0.3333, 0.6667, 0.3677], ["Ga", 0.3333, 0.1667, 0.3677], ["Ga", 0.5, 0.5, 0.3677], ["Ga", 0.6667, 0.8333, 0.3677], ["Ga", 0.5, 0.0, 0.3677], ["Ga", 0.6667, 0.3333, 0.3677], ["Ga", 0.8333, 0.6667, 0.3677], ["Ga", 0.8333, 0.1667, 0.3677], ["N", 0.1667, 0.6667, 0.3543], ["N", 0.3333, 1.0, 0.3543], ["N", 0.1667, 0.1667, 0.3543], ["N", 0.3333, 0.5, 0.3543], ["N", 0.5, 0.8333, 0.3543], ["N", 0.5, 0.3333, 0.3543], ["N", 0.6667, 0.6667, 0.3543], ["N", 0.8333, 1.0, 0.3543], ["N", 0.6667, 0.1667, 0.3543], ["N", 0.8333, 0.5, 0.3543], ["N", 0.0, 0.8333, 0.3543], ["N", 1.0, 0.3333, 0.3543], ["H", 0.3333, 1.0, 0.3331], ["H", 0.1667, 0.1667, 0.3331], ["H", 0.3333, 0.5, 0.3331], ["H", 0.5, 0.8333, 0.3331], ["H", 0.6667, 0.6667, 0.3331], ["H", 0.6667, 0.1667, 0.3331], ["H", 0.8333, 0.5, 0.3331], ["H", 0.0, 0.8333, 0.3331], ["H", 1.0, 0.3333, 0.3331], ["Ga", 0.0021, 0.4989, 0.0012], ["Ga", 0.1639, 0.828, 0.9989], ["Ga", 0.0011, 0.0013, 0.9985], ["Ga", 0.1676, 0.3296, 0.0035], ["Ga", 0.3326, 0.6631, 0.0051], ["Ga", 0.3321, 0.1631, 0.0015], ["Ga", 0.501, 0.5023, 0.9979], ["Ga", 0.6734, 0.8379, 0.9965], ["Ga", 0.4969, 0.9976, 0.0022], ["Ga", 0.6669, 0.3367, 0.0015], ["Ga", 0.8402, 0.6696, 0.9997], ["Ga", 0.8328, 0.1672, 0.0013], ["N", 0.1655, 0.6648, 0.0149], ["N", 0.3305, 0.9963, 0.014], ["N", 0.1669, 0.1636, 0.0143], ["N", 0.3365, 0.4967, 0.0146], ["N", 0.5044, 0.833, 0.0133], ["N", 0.4987, 0.3339, 0.0125], ["N", 0.6706, 0.6698, 0.0113], ["N", 0.8342, 0.001, 0.0127], ["N", 0.6643, 0.1672, 0.0133], ["N", 0.836, 0.5017, 0.0139], ["N", 0.001, 0.8356, 0.013], ["N", 0.9997, 0.3313, 0.0143], ["Ga", 0.1659, 0.667, 0.0549], ["Ga", 0.3322, 0.9989, 0.0544], ["Ga", 0.1661, 0.1651, 0.0546], ["Ga", 0.3347, 0.4991, 0.055], ["Ga", 0.5023, 0.834, 0.0543], ["Ga", 0.4996, 0.334, 0.0539], ["Ga", 0.6674, 0.6676, 0.0529], ["Ga", 0.8334, 0.9993, 0.0535], ["Ga", 0.6665, 0.1669, 0.0544], ["Ga", 0.834, 0.501, 0.0544], ["Ga", 0.0002, 0.8339, 0.0537], ["Ga", 0.9997, 0.3332, 0.0548], ["N", 0.0, 0.5, 0.0674], ["N", 0.1667, 0.8333, 0.0674], ["N", 0.0, 0.0, 0.0674], ["N", 0.1667, 0.3333, 0.0674], ["N", 0.3333, 0.6667, 0.0674], ["N", 0.3333, 0.1667, 0.0674], ["N", 0.5, 0.5, 0.0674], ["N", 0.6667, 0.8333, 0.0674], ["N", 0.5, 0.0, 0.0674], ["N", 0.6667, 0.3333, 0.0674], ["N", 0.8333, 0.6667, 0.0674], ["N", 0.8333, 0.1667, 0.0674], ["Ga", 0.0, 0.5, 0.1081], ["Ga", 0.1667, 0.8333, 0.1081], ["Ga", 0.0, 0.0, 0.1081], ["Ga", 0.1667, 0.3333, 0.1081], ["Ga", 0.3333, 0.6667, 0.1081], ["Ga", 0.3333, 0.1667, 0.1081], ["Ga", 0.5, 0.5, 0.1081], ["Ga", 0.6667, 0.8333, 0.1081], ["Ga", 0.5, 0.0, 0.1081], ["Ga", 0.6667, 0.3333, 0.1081], ["Ga", 0.8333, 0.6667, 0.1081], ["Ga", 0.8333, 0.1667, 0.1081], ["N", 0.1667, 0.6667, 0.1214], ["N", 0.3333, 1.0, 0.1214], ["N", 0.1667, 0.1667, 0.1214], ["N", 0.3333, 0.5, 0.1214], ["N", 0.5, 0.8333, 0.1214], ["N", 0.5, 0.3333, 0.1214], ["N", 0.6667, 0.6667, 0.1214], ["N", 0.8333, 1.0, 0.1214], ["N", 0.6667, 0.1667, 0.1214], ["N", 0.8333, 0.5, 0.1214], ["N", 0.0, 0.8333, 0.1214], ["N", 1.0, 0.3333, 0.1214], ["Ga", 0.1667, 0.6667, 0.1621], ["Ga", 0.3333, 1.0, 0.1621], ["Ga", 0.1667, 0.1667, 0.1621], ["Ga", 0.3333, 0.5, 0.1621], ["Ga", 0.5, 0.8333, 0.1621], ["Ga", 0.5, 0.3333, 0.1621], ["Ga", 0.6667, 0.6667, 0.1621], ["Ga", 0.8333, 1.0, 0.1621], ["Ga", 0.6667, 0.1667, 0.1621], ["Ga", 0.8333, 0.5, 0.1621], ["Ga", 0.0, 0.8333, 0.1621], ["Ga", 1.0, 0.3333, 0.1621], ["N", 0.0, 0.5, 0.1754], ["N", 0.1667, 0.8333, 0.1754], ["N", 0.0, 0.0, 0.1754], ["N", 0.1667, 0.3333, 0.1754], ["N", 0.3333, 0.6667, 0.1754], ["N", 0.3333, 0.1667, 0.1754], ["N", 0.5, 0.5, 0.1754], ["N", 0.6667, 0.8333, 0.1754], ["N", 0.5, 0.0, 0.1754], ["N", 0.6667, 0.3333, 0.1754], ["N", 0.8333, 0.6667, 0.1754], ["N", 0.8333, 0.1667, 0.1754], ["Ga", 0.0, 0.5, 0.2162], ["Ga", 0.1667, 0.8333, 0.2162], ["Ga", 0.0, 0.0, 0.2162], ["Ga", 0.1667, 0.3333, 0.2162], ["Ga", 0.3333, 0.6667, 0.2162], ["Ga", 0.3333, 0.1667, 0.2162], ["Ga", 0.5, 0.5, 0.2162], ["Ga", 0.6667, 0.8333, 0.2162], ["Ga", 0.5, 0.0, 0.2162], ["Ga", 0.6667, 0.3333, 0.2162], ["Ga", 0.8333, 0.6667, 0.2162], ["Ga", 0.8333, 0.1667, 0.2162], ["N", 0.1667, 0.6667, 0.2295], ["N", 0.3333, 1.0, 0.2295], ["N", 0.1667, 0.1667, 0.2295], ["N", 0.3333, 0.5, 0.2295], ["N", 0.5, 0.8333, 0.2295], ["N", 0.5, 0.3333, 0.2295], ["N", 0.6667, 0.6667, 0.2295], ["N", 0.8333, 1.0, 0.2295], ["N", 0.6667, 0.1667, 0.2295], ["N", 0.8333, 0.5, 0.2295], ["N", 0.0, 0.8333, 0.2295], ["N", 1.0, 0.3333, 0.2295], ["H", 0.3333, 1.0, 0.2507], ["H", 0.1667, 0.1667, 0.2507], ["H", 0.3333, 0.5, 0.2507], ["H", 0.5, 0.8333, 0.2507], ["H", 0.6667, 0.6667, 0.2507], ["H", 0.6667, 0.1667, 0.2507], ["H", 0.8333, 0.5, 0.2507], ["H", 0.0, 0.8333, 0.2507], ["H", 1.0, 0.3333, 0.2507], ["O", 0.9956, 0.3246, 0.8909], ["Al", 0.0075, 0.6239, 0.6987], ["Al", 0.8351, 0.3587, 0.8426], ["Al", 0.5214, 0.48, 0.6885], ["O", 0.3032, 0.1317, 0.9625], ["N", 0.8943, 0.698, 0.7188], ["Y", 0.4479, 0.5816, 0.91], ["Al", 0.3394, 0.3318, 0.8051], ["Al", 0.678, 0.5315, 0.6358], ["N", 0.3453, 0.1364, 0.731], ["O", 0.8577, 0.3037, 0.7638], ["N", 0.6815, 0.3648, 0.7249], ["O", 0.3661, 0.4751, 0.6716], ["O", 0.3541, 0.8472, 0.7191], ["Al", 0.573, 0.2928, 0.8098], ["Al", 0.2059, 0.3148, 0.6837], ["Al", 0.6989, 0.3711, 0.6864], ["O", 0.8559, 0.6566, 0.9591], ["N", 0.1617, 0.8174, 0.9598], ["Al", 0.832, 0.3456, 0.9489], ["Al", 0.4696, 0.9413, 0.9014], ["O", 0.64, 0.0642, 0.9147], ["Al", 0.3443, 0.8436, 0.683], ["N", 0.2151, 0.1503, 0.8119], ["N", 0.5266, 0.4943, 0.7263], ["N", 0.4714, 0.1267, 0.8283], ["Al", 0.8485, 0.7286, 0.6832], ["O", 0.2237, 0.5102, 0.9179], ["Al", 0.9427, 0.8578, 0.7407], ["Al", 0.312, 0.9796, 0.9499], ["O", 0.1671, 0.8662, 0.8173], ["Al", 0.3583, 0.472, 0.7418], ["Al", 0.3448, 0.2876, 0.6365], ["Al", 0.9994, 0.9446, 0.8672], ["O", 0.1872, 0.011, 0.8625], ["Al", 0.1716, 0.1755, 0.9487], ["Al", 0.8285, 0.8717, 0.6359], ["N", 0.3541, 0.0088, 0.672], ["O", 0.1798, 0.3348, 0.9642], ["Y", 0.809, 0.0624, 0.7618], ["O", 0.5136, 0.4065, 0.8214], ["O", 0.8514, 0.1132, 0.7191], ["O", 0.7584, 0.3654, 0.8111], ["N", 0.7579, 0.1728, 0.8558], ["Al", 0.3546, 0.5163, 0.6355], ["O", 0.2955, 0.847, 0.7672], ["O", 0.8268, 0.8085, 0.8717], ["Al", 0.3891, 0.7264, 0.8545], ["O", 0.0013, 0.5111, 0.6245], ["N", 0.0437, 0.617, 0.7939], ["O", 0.676, 0.2222, 0.6631], ["Al", 0.7254, 0.5495, 0.734], ["N", 0.6613, 0.8624, 0.9567], ["Al", 0.1766, 0.5118, 0.8279], ["Al", 0.7324, 0.7223, 0.7838], ["N", 0.7063, 0.5723, 0.9111], ["Al", 0.5658, 0.0613, 0.8465], ["O", 0.4397, 0.7824, 0.9178], ["Al", 0.1022, 0.5112, 0.8939], ["Al", 0.5249, 0.0642, 0.655], ["O", 0.6701, 0.8479, 0.6209], ["Y", 0.9817, 0.3435, 0.713], ["Al", 0.1739, 0.1668, 0.7369], ["O", 0.3234, 0.14, 0.6198], ["O", 0.8754, 0.2269, 0.624], ["O", 0.509, 0.8902, 0.6668], ["Al", 0.9267, 0.0499, 0.6942], ["O", 0.0068, 0.597, 0.9093], ["N", 0.992, 0.0267, 0.6234], ["O", 0.0076, 0.7378, 0.6681], ["O", 0.7893, 0.854, 0.7572], ["O", 0.3766, 0.6759, 0.6224], ["O", 0.6955, 0.3716, 0.9626], ["Al", 0.9254, 0.4286, 0.7924], ["O", 0.4879, 0.643, 0.868], ["Y", 0.6633, 0.6252, 0.8432], ["N", 0.02, 0.2233, 0.6749], ["O", 0.0985, 0.587, 0.7252], ["O", 0.5042, 0.3121, 0.6793], ["O", 0.7192, 0.4008, 0.623], ["Al", 0.1797, 0.4902, 0.9527], ["O", 0.2025, 0.6852, 0.6715], ["N", 0.9927, 0.3656, 0.8255], ["N", 0.346, 0.6126, 0.7584], ["O", 0.0103, 0.0329, 0.9609], ["Al", 0.2767, 0.0452, 0.8289], ["O", 0.2066, 0.5805, 0.8643], ["O", 0.0385, 0.0108, 0.718], ["O", 0.5176, 0.9946, 0.6205], ["Al", 0.682, 0.2546, 0.7525], ["O", 0.4574, 0.9615, 0.9634], ["Al", 0.678, 0.5128, 0.947], ["O", 0.0417, 0.9217, 0.9042], ["O", 0.3648, 0.3525, 0.7678], ["Al", 0.7459, 0.0372, 0.94], ["O", 0.5876, 0.0696, 0.7508], ["Al", 0.8189, 0.5043, 0.8973], ["Al", 0.9214, 0.172, 0.836], ["Al", 0.222, 0.0524, 0.8982], ["Al", 0.7959, 0.1936, 0.8941], ["Y", 0.1442, 0.9687, 0.6488], ["Al", 0.0177, 0.2018, 0.6371], ["Al", 0.8443, 0.3575, 0.6438], ["O", 0.7482, 0.5891, 0.7691], ["Al", 0.4048, 0.6277, 0.7942], ["Al", 0.0551, 0.0615, 0.7927], ["N", 0.8989, 0.4481, 0.6801], ["N", 0.2028, 0.2031, 0.9114], ["Y", 0.8385, 0.8179, 0.9194], ["O", 0.8741, 0.0841, 0.9131], ["N", 0.3263, 0.6999, 0.8183], ["O", 0.0495, 0.1457, 0.7627], ["N", 0.2094, 0.3361, 0.7207], ["Al", 0.4821, 0.3186, 0.7453], ["O", 0.8123, 0.1863, 0.9622], ["O", 0.8087, 0.7016, 0.6218], ["Al", 0.0451, 0.1928, 0.896], ["O", 0.3348, 0.6447, 0.9662], ["Al", 0.5183, 0.8421, 0.6329], ["O", 0.2935, 0.4592, 0.8133], ["O", 0.9001, 0.062, 0.8077], ["N", 0.0105, 0.4904, 0.9608], ["O", 0.0272, 0.8938, 0.7746], ["N", 0.2033, 0.3409, 0.6251], ["O", 0.5282, 0.5121, 0.9595], ["Al", 0.2277, 0.7644, 0.7997], ["Al", 0.3675, 0.1525, 0.6923], ["N", 0.4661, 0.9047, 0.8657], ["O", 0.2528, 0.1917, 0.6694], ["Al", 0.0238, 0.658, 0.9458], ["O", 0.8427, 0.7416, 0.8143], ["O", 0.7909, 0.3389, 0.9131], ["O", 0.5596, 0.2747, 0.7735], ["O", 0.3462, 0.0051, 0.9133], ["Al", 0.9961, 0.7554, 0.7991], ["Al", 0.0869, 0.6662, 0.6445], ["Al", 0.2606, 0.6994, 0.7428], ["N", 0.8558, 0.8898, 0.6731], ["Al", 0.4025, 0.9911, 0.7437], ["O", 0.9967, 0.1087, 0.8626], ["O", 0.583, 0.6875, 0.8034], ["N", 0.6974, 0.5582, 0.6733], ["Al", 0.4719, 0.8107, 0.9532], ["N", 0.4928, 0.4715, 0.6241], ["O", 0.1557, 0.8127, 0.6216], ["O", 0.8192, 0.4817, 0.8623]]}, "structure_after_r2scan": {"lattice_angstrom": [[9.567, 5.524, 0.0], [-9.567, 5.524, 0.0], [0.0, 0.0, 48.058]], "sites_fractional": [["Ga", 0.003, 0.5025, 0.5853], ["Ga", 0.1665, 0.8313, 0.5839], ["Ga", 0.0043, 0.0096, 0.5844], ["Ga", 0.1732, 0.3346, 0.5853], ["Ga", 0.3385, 0.6672, 0.5819], ["Ga", 0.3334, 0.1644, 0.5833], ["Ga", 0.4998, 0.4951, 0.5843], ["Ga", 0.6692, 0.8367, 0.581], ["Ga", 0.5024, 0.0058, 0.5825], ["Ga", 0.6743, 0.3441, 0.5845], ["Ga", 0.8367, 0.6762, 0.5833], ["Ga", 0.8382, 0.1748, 0.5849], ["N", 0.1703, 0.6662, 0.571], ["N", 0.3329, 0.9975, 0.5703], ["N", 0.171, 0.1701, 0.5696], ["N", 0.3372, 0.501, 0.57], ["N", 0.5018, 0.8373, 0.5697], ["N", 0.5034, 0.3313, 0.5703], ["N", 0.6649, 0.6663, 0.5699], ["N", 0.8343, 0.0069, 0.57], ["N", 0.6713, 0.1747, 0.5716], ["N", 0.8406, 0.5098, 0.5706], ["N", 0.0034, 0.8399, 0.5706], ["N", 0.0061, 0.3384, 0.571], ["Ga", 0.1664, 0.6661, 0.5301], ["Ga", 0.3328, 0.9996, 0.5298], ["Ga", 0.167, 0.1673, 0.5298], ["Ga", 0.3334, 0.499, 0.5298], ["Ga", 0.5001, 0.8338, 0.5292], ["Ga", 0.5005, 0.3329, 0.53], ["Ga", 0.666, 0.6657, 0.5296], ["Ga", 0.8344, 0.002, 0.5298], ["Ga", 0.6682, 0.1686, 0.5303], ["Ga", 0.8347, 0.5015, 0.5301], ["Ga", 0.0003, 0.8345, 0.5301], ["Ga", 0.0015, 0.3344, 0.5305], ["N", 0.0, 0.5, 0.5165], ["N", 0.1667, 0.8333, 0.5165], ["N", 0.0, 0.0, 0.5165], ["N", 0.1667, 0.3333, 0.5165], ["N", 0.3333, 0.6667, 0.5165], ["N", 0.3333, 0.1667, 0.5165], ["N", 0.5, 0.5, 0.5165], ["N", 0.6667, 0.8333, 0.5165], ["N", 0.5, 0.0, 0.5165], ["N", 0.6667, 0.3333, 0.5165], ["N", 0.8333, 0.6667, 0.5165], ["N", 0.8333, 0.1667, 0.5165], ["Ga", 0.0, 0.5, 0.4757], ["Ga", 0.1667, 0.8333, 0.4757], ["Ga", 0.0, 0.0, 0.4757], ["Ga", 0.1667, 0.3333, 0.4757], ["Ga", 0.3333, 0.6667, 0.4757], ["Ga", 0.3333, 0.1667, 0.4757], ["Ga", 0.5, 0.5, 0.4757], ["Ga", 0.6667, 0.8333, 0.4757], ["Ga", 0.5, 0.0, 0.4757], ["Ga", 0.6667, 0.3333, 0.4757], ["Ga", 0.8333, 0.6667, 0.4757], ["Ga", 0.8333, 0.1667, 0.4757], ["N", 0.1667, 0.6667, 0.4624], ["N", 0.3333, 1.0, 0.4624], ["N", 0.1667, 0.1667, 0.4624], ["N", 0.3333, 0.5, 0.4624], ["N", 0.5, 0.8333, 0.4624], ["N", 0.5, 0.3333, 0.4624], ["N", 0.6667, 0.6667, 0.4624], ["N", 0.8333, 1.0, 0.4624], ["N", 0.6667, 0.1667, 0.4624], ["N", 0.8333, 0.5, 0.4624], ["N", 0.0, 0.8333, 0.4624], ["N", 1.0, 0.3333, 0.4624], ["Ga", 0.1667, 0.6667, 0.4217], ["Ga", 0.3333, 1.0, 0.4217], ["Ga", 0.1667, 0.1667, 0.4217], ["Ga", 0.3333, 0.5, 0.4217], ["Ga", 0.5, 0.8333, 0.4217], ["Ga", 0.5, 0.3333, 0.4217], ["Ga", 0.6667, 0.6667, 0.4217], ["Ga", 0.8333, 1.0, 0.4217], ["Ga", 0.6667, 0.1667, 0.4217], ["Ga", 0.8333, 0.5, 0.4217], ["Ga", 0.0, 0.8333, 0.4217], ["Ga", 1.0, 0.3333, 0.4217], ["N", 0.0, 0.5, 0.4084], ["N", 0.1667, 0.8333, 0.4084], ["N", 0.0, 0.0, 0.4084], ["N", 0.1667, 0.3333, 0.4084], ["N", 0.3333, 0.6667, 0.4084], ["N", 0.3333, 0.1667, 0.4084], ["N", 0.5, 0.5, 0.4084], ["N", 0.6667, 0.8333, 0.4084], ["N", 0.5, 0.0, 0.4084], ["N", 0.6667, 0.3333, 0.4084], ["N", 0.8333, 0.6667, 0.4084], ["N", 0.8333, 0.1667, 0.4084], ["Ga", 0.0, 0.5, 0.3677], ["Ga", 0.1667, 0.8333, 0.3677], ["Ga", 0.0, 0.0, 0.3677], ["Ga", 0.1667, 0.3333, 0.3677], ["Ga", 0.3333, 0.6667, 0.3677], ["Ga", 0.3333, 0.1667, 0.3677], ["Ga", 0.5, 0.5, 0.3677], ["Ga", 0.6667, 0.8333, 0.3677], ["Ga", 0.5, 0.0, 0.3677], ["Ga", 0.6667, 0.3333, 0.3677], ["Ga", 0.8333, 0.6667, 0.3677], ["Ga", 0.8333, 0.1667, 0.3677], ["N", 0.1667, 0.6667, 0.3543], ["N", 0.3333, 1.0, 0.3543], ["N", 0.1667, 0.1667, 0.3543], ["N", 0.3333, 0.5, 0.3543], ["N", 0.5, 0.8333, 0.3543], ["N", 0.5, 0.3333, 0.3543], ["N", 0.6667, 0.6667, 0.3543], ["N", 0.8333, 1.0, 0.3543], ["N", 0.6667, 0.1667, 0.3543], ["N", 0.8333, 0.5, 0.3543], ["N", 0.0, 0.8333, 0.3543], ["N", 1.0, 0.3333, 0.3543], ["H", 0.3333, 1.0, 0.3331], ["H", 0.1667, 0.1667, 0.3331], ["H", 0.3333, 0.5, 0.3331], ["H", 0.5, 0.8333, 0.3331], ["H", 0.6667, 0.6667, 0.3331], ["H", 0.6667, 0.1667, 0.3331], ["H", 0.8333, 0.5, 0.3331], ["H", 0.0, 0.8333, 0.3331], ["H", 1.0, 0.3333, 0.3331], ["Ga", 0.9972, 0.4956, 0.0007], ["Ga", 0.1589, 0.8243, 0.9983], ["Ga", 0.998, 0.9997, 0.9985], ["Ga", 0.165, 0.3273, 0.0029], ["Ga", 0.3282, 0.6602, 0.0047], ["Ga", 0.3286, 0.1604, 0.0008], ["Ga", 0.4976, 0.4999, 0.9982], ["Ga", 0.669, 0.8352, 0.9963], ["Ga", 0.4927, 0.9941, 0.0014], ["Ga", 0.6632, 0.3338, 0.0013], ["Ga", 0.8359, 0.6667, 0.9992], ["Ga", 0.8296, 0.164, 0.0006], ["N", 0.1615, 0.6617, 0.0147], ["N", 0.327, 0.9938, 0.0137], ["N", 0.165, 0.1623, 0.0143], ["N", 0.3332, 0.4947, 0.0146], ["N", 0.4998, 0.8301, 0.0134], ["N", 0.4952, 0.3309, 0.0127], ["N", 0.6676, 0.6676, 0.0115], ["N", 0.8307, 0.9988, 0.0128], ["N", 0.6609, 0.1641, 0.013], ["N", 0.8322, 0.4993, 0.0139], ["N", 0.997, 0.8331, 0.0128], ["N", 0.9968, 0.3284, 0.014], ["Ga", 0.1653, 0.6667, 0.0547], ["Ga", 0.3318, 0.9987, 0.054], ["Ga", 0.1661, 0.1653, 0.0544], ["Ga", 0.3342, 0.4989, 0.0548], ["Ga", 0.5016, 0.8336, 0.0541], ["Ga", 0.4989, 0.3333, 0.0537], ["Ga", 0.6673, 0.6676, 0.0528], ["Ga", 0.833, 0.9992, 0.0534], ["Ga", 0.6659, 0.1664, 0.0541], ["Ga", 0.8337, 0.5009, 0.0543], ["Ga", 0.9996, 0.8335, 0.0534], ["Ga", 0.9994, 0.3329, 0.0545], ["N", 0.0, 0.5, 0.0674], ["N", 0.1667, 0.8333, 0.0674], ["N", 0.0, 0.0, 0.0674], ["N", 0.1667, 0.3333, 0.0674], ["N", 0.3333, 0.6667, 0.0674], ["N", 0.3333, 0.1667, 0.0674], ["N", 0.5, 0.5, 0.0674], ["N", 0.6667, 0.8333, 0.0674], ["N", 0.5, 0.0, 0.0674], ["N", 0.6667, 0.3333, 0.0674], ["N", 0.8333, 0.6667, 0.0674], ["N", 0.8333, 0.1667, 0.0674], ["Ga", 0.0, 0.5, 0.1081], ["Ga", 0.1667, 0.8333, 0.1081], ["Ga", 0.0, 0.0, 0.1081], ["Ga", 0.1667, 0.3333, 0.1081], ["Ga", 0.3333, 0.6667, 0.1081], ["Ga", 0.3333, 0.1667, 0.1081], ["Ga", 0.5, 0.5, 0.1081], ["Ga", 0.6667, 0.8333, 0.1081], ["Ga", 0.5, 0.0, 0.1081], ["Ga", 0.6667, 0.3333, 0.1081], ["Ga", 0.8333, 0.6667, 0.1081], ["Ga", 0.8333, 0.1667, 0.1081], ["N", 0.1667, 0.6667, 0.1214], ["N", 0.3333, 1.0, 0.1214], ["N", 0.1667, 0.1667, 0.1214], ["N", 0.3333, 0.5, 0.1214], ["N", 0.5, 0.8333, 0.1214], ["N", 0.5, 0.3333, 0.1214], ["N", 0.6667, 0.6667, 0.1214], ["N", 0.8333, 1.0, 0.1214], ["N", 0.6667, 0.1667, 0.1214], ["N", 0.8333, 0.5, 0.1214], ["N", 0.0, 0.8333, 0.1214], ["N", 1.0, 0.3333, 0.1214], ["Ga", 0.1667, 0.6667, 0.1621], ["Ga", 0.3333, 1.0, 0.1621], ["Ga", 0.1667, 0.1667, 0.1621], ["Ga", 0.3333, 0.5, 0.1621], ["Ga", 0.5, 0.8333, 0.1621], ["Ga", 0.5, 0.3333, 0.1621], ["Ga", 0.6667, 0.6667, 0.1621], ["Ga", 0.8333, 1.0, 0.1621], ["Ga", 0.6667, 0.1667, 0.1621], ["Ga", 0.8333, 0.5, 0.1621], ["Ga", 0.0, 0.8333, 0.1621], ["Ga", 1.0, 0.3333, 0.1621], ["N", 0.0, 0.5, 0.1754], ["N", 0.1667, 0.8333, 0.1754], ["N", 0.0, 0.0, 0.1754], ["N", 0.1667, 0.3333, 0.1754], ["N", 0.3333, 0.6667, 0.1754], ["N", 0.3333, 0.1667, 0.1754], ["N", 0.5, 0.5, 0.1754], ["N", 0.6667, 0.8333, 0.1754], ["N", 0.5, 0.0, 0.1754], ["N", 0.6667, 0.3333, 0.1754], ["N", 0.8333, 0.6667, 0.1754], ["N", 0.8333, 0.1667, 0.1754], ["Ga", 0.0, 0.5, 0.2162], ["Ga", 0.1667, 0.8333, 0.2162], ["Ga", 0.0, 0.0, 0.2162], ["Ga", 0.1667, 0.3333, 0.2162], ["Ga", 0.3333, 0.6667, 0.2162], ["Ga", 0.3333, 0.1667, 0.2162], ["Ga", 0.5, 0.5, 0.2162], ["Ga", 0.6667, 0.8333, 0.2162], ["Ga", 0.5, 0.0, 0.2162], ["Ga", 0.6667, 0.3333, 0.2162], ["Ga", 0.8333, 0.6667, 0.2162], ["Ga", 0.8333, 0.1667, 0.2162], ["N", 0.1667, 0.6667, 0.2295], ["N", 0.3333, 1.0, 0.2295], ["N", 0.1667, 0.1667, 0.2295], ["N", 0.3333, 0.5, 0.2295], ["N", 0.5, 0.8333, 0.2295], ["N", 0.5, 0.3333, 0.2295], ["N", 0.6667, 0.6667, 0.2295], ["N", 0.8333, 1.0, 0.2295], ["N", 0.6667, 0.1667, 0.2295], ["N", 0.8333, 0.5, 0.2295], ["N", 0.0, 0.8333, 0.2295], ["N", 1.0, 0.3333, 0.2295], ["H", 0.3333, 1.0, 0.2507], ["H", 0.1667, 0.1667, 0.2507], ["H", 0.3333, 0.5, 0.2507], ["H", 0.5, 0.8333, 0.2507], ["H", 0.6667, 0.6667, 0.2507], ["H", 0.6667, 0.1667, 0.2507], ["H", 0.8333, 0.5, 0.2507], ["H", 0.0, 0.8333, 0.2507], ["H", 1.0, 0.3333, 0.2507], ["O", 0.9788, 0.3102, 0.8907], ["Al", 0.9798, 0.607, 0.7011], ["Al", 0.8137, 0.3417, 0.842], ["Al", 0.5104, 0.4688, 0.6881], ["O", 0.2966, 0.1262, 0.9621], ["N", 0.8725, 0.682, 0.7192], ["Y", 0.4279, 0.562, 0.9083], ["Al", 0.3143, 0.314, 0.8043], ["Al", 0.6736, 0.5271, 0.6354], ["N", 0.3273, 0.1212, 0.7305], ["O", 0.8383, 0.2906, 0.7628], ["N", 0.663, 0.3502, 0.7231], ["O", 0.3542, 0.4546, 0.6707], ["O", 0.3416, 0.8365, 0.7185], ["Al", 0.5517, 0.2772, 0.809], ["Al", 0.1892, 0.2994, 0.6836], ["Al", 0.6931, 0.3649, 0.6852], ["O", 0.8453, 0.6475, 0.959], ["N", 0.1508, 0.81, 0.9594], ["Al", 0.8214, 0.3373, 0.9484], ["Al", 0.4548, 0.927, 0.9009], ["O", 0.6251, 0.0507, 0.9143], ["Al", 0.3412, 0.8343, 0.6825], ["N", 0.193, 0.1322, 0.8109], ["N", 0.5057, 0.4753, 0.7255], ["N", 0.4513, 0.1096, 0.8271], ["Al", 0.8384, 0.7184, 0.6832], ["O", 0.2073, 0.5006, 0.9172], ["Al", 0.9218, 0.8439, 0.7407], ["Al", 0.3017, 0.9716, 0.9492], ["O", 0.1451, 0.8495, 0.8168], ["Al", 0.3388, 0.4576, 0.7412], ["Al", 0.3637, 0.2853, 0.642], ["Al", 0.9821, 0.9317, 0.8659], ["O", 0.1693, 0.9968, 0.8618], ["Al", 0.165, 0.1714, 0.948], ["Al", 0.8235, 0.8666, 0.6356], ["N", 0.3483, 0.9998, 0.6718], ["O", 0.1762, 0.3324, 0.9637], ["Y", 0.7867, 0.0474, 0.761], ["O", 0.4897, 0.3895, 0.8204], ["O", 0.8335, 0.0982, 0.7184], ["O", 0.737, 0.3501, 0.8106], ["N", 0.7381, 0.1562, 0.8553], ["Al", 0.3447, 0.5039, 0.6351], ["O", 0.276, 0.8329, 0.7665], ["O", 0.8077, 0.7957, 0.8704], ["Al", 0.3654, 0.7109, 0.8537], ["O", 0.9942, 0.506, 0.6244], ["N", 0.0213, 0.6009, 0.7929], ["O", 0.668, 0.2175, 0.6621], ["Al", 0.7021, 0.5327, 0.734], ["N", 0.6515, 0.8563, 0.9571], ["Al", 0.1534, 0.4964, 0.8269], ["Al", 0.7104, 0.7073, 0.7832], ["N", 0.6883, 0.5571, 0.9107], ["Al", 0.545, 0.046, 0.846], ["O", 0.4311, 0.7699, 0.9173], ["Al", 0.0828, 0.4966, 0.8934], ["Al", 0.5193, 0.0564, 0.6551], ["O", 0.6677, 0.8476, 0.6204], ["Y", 0.9688, 0.3298, 0.7131], ["Al", 0.1547, 0.1542, 0.7372], ["O", 0.3241, 0.1407, 0.6212], ["O", 0.8694, 0.2214, 0.6233], ["O", 0.5112, 0.8891, 0.6672], ["Al", 0.9129, 0.0376, 0.694], ["O", 0.9897, 0.5846, 0.9091], ["N", 0.9867, 0.0207, 0.623], ["O", 0.0066, 0.7281, 0.6705], ["O", 0.7664, 0.8376, 0.7564], ["O", 0.3801, 0.6686, 0.6213], ["O", 0.6865, 0.3647, 0.9626], ["Al", 0.9043, 0.4131, 0.792], ["O", 0.4641, 0.6245, 0.867], ["Y", 0.6381, 0.6083, 0.8415], ["N", 0.0046, 0.2108, 0.6744], ["O", 0.0872, 0.5787, 0.724], ["O", 0.4822, 0.2997, 0.6746], ["O", 0.7149, 0.3969, 0.6224], ["Al", 0.1699, 0.4847, 0.9523], ["O", 0.22, 0.6795, 0.6668], ["N", 0.9704, 0.3481, 0.8245], ["N", 0.3316, 0.6008, 0.7574], ["O", 0.0062, 0.0348, 0.9615], ["Al", 0.2564, 0.0288, 0.828], ["O", 0.1844, 0.5647, 0.8635], ["O", 0.0205, 0.9961, 0.7182], ["O", 0.5086, 0.9849, 0.6205], ["Al", 0.6635, 0.2421, 0.7513], ["O", 0.4461, 0.9519, 0.963], ["Al", 0.6674, 0.5057, 0.947], ["O", 0.0224, 0.9085, 0.9032], ["O", 0.3387, 0.3325, 0.7668], ["Al", 0.7342, 0.0284, 0.9397], ["O", 0.5697, 0.0568, 0.7501], ["Al", 0.8009, 0.4896, 0.897], ["Al", 0.9005, 0.1556, 0.8353], ["Al", 0.204, 0.0373, 0.8975], ["Al", 0.7794, 0.1801, 0.8934], ["Y", 0.1366, 0.9601, 0.6493], ["Al", 0.0117, 0.1954, 0.6368], ["Al", 0.8396, 0.3511, 0.6434], ["O", 0.72, 0.5705, 0.7689], ["Al", 0.3826, 0.6119, 0.7936], ["Al", 0.0311, 0.0436, 0.7924], ["N", 0.8906, 0.4401, 0.6797], ["N", 0.1889, 0.1913, 0.9104], ["Y", 0.8151, 0.8037, 0.9163], ["O", 0.8585, 0.0701, 0.9125], ["N", 0.3042, 0.6845, 0.8175], ["O", 0.0272, 0.1295, 0.7625], ["N", 0.1882, 0.3224, 0.7204], ["Al", 0.4589, 0.3017, 0.7451], ["O", 0.8034, 0.1789, 0.9618], ["O", 0.8047, 0.6973, 0.6216], ["Al", 0.0289, 0.1786, 0.8953], ["O", 0.3241, 0.6385, 0.9659], ["Al", 0.5138, 0.8351, 0.6334], ["O", 0.269, 0.4421, 0.812], ["O", 0.876, 0.0429, 0.8073], ["N", 0.0005, 0.4834, 0.9605], ["O", 0.0039, 0.8765, 0.7745], ["N", 0.1936, 0.3349, 0.6248], ["O", 0.5204, 0.5064, 0.9602], ["Al", 0.2046, 0.7477, 0.7989], ["Al", 0.3546, 0.1394, 0.6924], ["N", 0.4473, 0.8891, 0.8651], ["O", 0.2333, 0.1726, 0.671], ["Al", 0.0118, 0.6509, 0.9452], ["O", 0.82, 0.7245, 0.8137], ["O", 0.7757, 0.3257, 0.913], ["O", 0.5422, 0.2631, 0.7725], ["O", 0.33, 0.9914, 0.9126], ["Al", 0.9743, 0.738, 0.799], ["Al", 0.0839, 0.6577, 0.6456], ["Al", 0.2477, 0.6892, 0.742], ["N", 0.8471, 0.8785, 0.6725], ["Al", 0.3842, 0.978, 0.7435], ["O", 0.9785, 0.0944, 0.862], ["O", 0.5613, 0.6721, 0.803], ["N", 0.6881, 0.5457, 0.6731], ["Al", 0.4629, 0.8017, 0.9526], ["N", 0.4896, 0.4673, 0.6239], ["O", 0.1419, 0.803, 0.6216], ["O", 0.8008, 0.4652, 0.8621]]}, "definitions": "The barrier for holes is the channel's valence edge less the insulator's, and that for electrons is the insulator's conduction edge less the channel's. By our own rule, the glass's valence edge passes over one filled level for every 20 anions, which in oxides usually puts it 0.2 to 0.7 eV under the highest, and with nitrogen can put it further. Its conduction edge passes over up to as many empty levels that are spread over fewer than ten atoms.", "run_times": ["r²SCAN and HSE06 on the channel's crystal (4 atoms): 11 s on 16 vCPUs (Intel Xeon).", "melt, quench and vibrations of the glass with PET-MAD, 6 runs (129 atoms): 2,874 to 3,002 s each on 4 vCPUs (AMD EPYC).", "r²SCAN relaxation of the glass in the DFT code, 6 runs (129 atoms): 122 to 283 s each on 16 vCPUs (AMD EPYC).", "levels of the glass in the DFT code, once with HSE06 and twice with dielectric-dependent PBE0, 6 runs (129 atoms): 175 to 355 s each on 16 vCPUs (AMD EPYC).", "melt and quench of the insulator on the channel with PET-MAD, 10 runs (314 atoms): 881 to 1,999 s each on 16 vCPUs (AMD EPYC, Intel Xeon).", "r²SCAN relaxation of the stack in the DFT code, 10 runs (404 atoms): 421 to 1,087 s each on 16 vCPUs (Intel Xeon)."]}